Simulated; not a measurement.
{"formula": "B5H11", "space_group": "P2_1/c", "property": "electric field gradients and quadrupole couplings", "method": {"name": "r²SCAN+rVV10", "program": "dft", "known_error": "In our tests on 74 crystals, 83 quadrupole couplings of various elements lay typically 10% from the measured ones, and within 25% four times in five, though small ones can be far off."}, "notes": ["The gradients are for atoms at rest. Vzz is the tensor's principal value of largest size. A coupling is the size of eQVzz/h, for the isotope's tabulated quadrupole moment Q (Stone, IAEA, INDC(NDS)-0833, 2021). A site's number counts its element's sites in the structure's order.", "Our tests had no ²H.", "The remaining notes are on the crystal's structure and ground state.", "In a crystal of molecules, the gap in r²SCAN+rVV10 was typically 35 to 45% narrower than by G₀W₀ in our tests."], "caution": "Some of these results are doubtful; see the notes after them.", "values": {"sites": {"B1": {"Vzz_1e21_V_per_m2": 2.46, "asymmetry": 0.89, "Vzz_axis": "at 88° to the line to its nearest atom, an H", "isotope": "11B", "quadrupole_coupling_size_MHz": 2.42, "highest_NQR_line_MHz": 1.36}, "B2": {"Vzz_1e21_V_per_m2": -1.72, "asymmetry": 0.72, "Vzz_axis": "at 18° to the line to its nearest atom, an H", "isotope": "11B", "quadrupole_coupling_size_MHz": 1.69, "highest_NQR_line_MHz": 0.913}, "B3": {"Vzz_1e21_V_per_m2": 0.93, "asymmetry": 0.97, "Vzz_axis": "at 81° to the line to its nearest atom, an H", "isotope": "11B", "quadrupole_coupling_size_MHz": 0.913, "highest_NQR_line_MHz": 0.523}, "B4": {"Vzz_1e21_V_per_m2": -1.98, "asymmetry": 0.36, "Vzz_axis": "towards a neighbouring H", "isotope": "11B", "quadrupole_coupling_size_MHz": 1.94, "highest_NQR_line_MHz": 0.992}, "B5": {"Vzz_1e21_V_per_m2": 2.7, "asymmetry": 0.67, "Vzz_axis": "at 86° to the line to its nearest atom, an H", "isotope": "11B", "quadrupole_coupling_size_MHz": 2.65, "highest_NQR_line_MHz": 1.42}, "H1": {"Vzz_1e21_V_per_m2": 1.88, "asymmetry": 0.03, "isotope": "2H", "quadrupole_coupling_size_MHz": 0.13, "highest_NQR_line_MHz": 0.098}, "H2": {"Vzz_1e21_V_per_m2": -1.13, "asymmetry": 0.65, "isotope": "2H", "quadrupole_coupling_size_MHz": 0.078, "highest_NQR_line_MHz": 0.071}, "H3": {"Vzz_1e21_V_per_m2": 2.03, "asymmetry": 0.05, "isotope": "2H", "quadrupole_coupling_size_MHz": 0.14, "highest_NQR_line_MHz": 0.107}, "H4": {"Vzz_1e21_V_per_m2": 1.18, "asymmetry": 0.74, "isotope": "2H", "quadrupole_coupling_size_MHz": 0.081, "highest_NQR_line_MHz": 0.076}, "H5": {"Vzz_1e21_V_per_m2": 2.03, "asymmetry": 0.03, "isotope": "2H", "quadrupole_coupling_size_MHz": 0.141, "highest_NQR_line_MHz": 0.107}, "H6": {"Vzz_1e21_V_per_m2": 1.98, "asymmetry": 0.04, "isotope": "2H", "quadrupole_coupling_size_MHz": 0.137, "highest_NQR_line_MHz": 0.104}, "H7": {"Vzz_1e21_V_per_m2": -1.06, "asymmetry": 0.33, "isotope": "2H", "quadrupole_coupling_size_MHz": 0.073, "highest_NQR_line_MHz": 0.061}, "H8": {"Vzz_1e21_V_per_m2": 2.02, "asymmetry": 0.05, "isotope": "2H", "quadrupole_coupling_size_MHz": 0.139, "highest_NQR_line_MHz": 0.106}, "H9": {"Vzz_1e21_V_per_m2": -1.13, "asymmetry": 0.35, "isotope": "2H", "quadrupole_coupling_size_MHz": 0.078, "highest_NQR_line_MHz": 0.066}, "H10": {"Vzz_1e21_V_per_m2": 1.98, "asymmetry": 0.02, "isotope": "2H", "quadrupole_coupling_size_MHz": 0.136, "highest_NQR_line_MHz": 0.103}, "H11": {"Vzz_1e21_V_per_m2": 2.04, "asymmetry": 0.03, "isotope": "2H", "quadrupole_coupling_size_MHz": 0.141, "highest_NQR_line_MHz": 0.107}}}, "structure": {"cell": {"a": 6.767, "b": 8.157, "c": 11.714, "beta": 122.42}, "sites": [["B", "4e", -0.0112, 0.2138, 0.115], ["B", "4e", 0.1697, 0.1623, 0.2928], ["B", "4e", 0.2058, 0.0443, 0.1818], ["B", "4e", 0.4525, 0.1091, 0.3297], ["B", "4e", 0.4793, 0.1071, 0.1906], ["H", "4e", 0.0165, 0.1679, 0.5639], ["H", "4e", 0.0628, 0.2045, 0.7344], ["H", "4e", 0.1044, 0.1105, 0.3615], ["H", "4e", 0.1269, 0.1285, 0.0757], ["H", "4e", 0.1415, 0.5941, 0.6631], ["H", "4e", 0.2066, 0.6677, 0.4309], ["H", "4e", 0.3736, 0.2364, 0.3697], ["H", "4e", 0.3827, 0.5046, 0.2941], ["H", "4e", 0.4136, 0.6981, 0.1934], ["H", "4e", 0.4378, 0.2143, 0.1116], ["H", "4e", 0.4386, 0.5192, 0.0779]], "relaxed_in": "r²SCAN+rVV10", "starting_structure": "a calculated one from the Materials Project"}, "ground_state": {"method": "r²SCAN+rVV10", "program": "dft", "energy_above_hull_meV_per_atom": 32, "magnetic_order": "none"}, "notes_on_the_results": {"notes": ["By Löwdin's projections, B1's p orbital along the axis of Vzz holds 0.56 electrons, and the two across it 0.93 each on average; B4's p orbital along the axis of Vzz holds 0.99 electrons, and the two across it 0.69 each on average; B5's p orbital along the axis of Vzz holds 0.54 electrons, and the two across it 0.94 each on average. These counts move charge from anions to cations, so they compare only between sites with like neighbours, and to about 0.03 electron. In our tests such counts followed large changes of a gradient, but not always those of about 10%.", "Where the asymmetry is near 1, Vzz's sign and axis say little."]}, "run_times": {"this_property": ["r²SCAN+rVV10 single point with electric field gradients (64 atoms, 72 k-points): 13 s on 16 vCPUs (AMD EPYC).", "r²SCAN+rVV10 single point (64 atoms, 72 k-points): 20 s on 16 vCPUs (AMD EPYC).", "Together these used 8.8 vCPU-minutes."]}}